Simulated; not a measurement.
{"material": "LaPt₅ on ZnTe(001)", "family": "metallic compounds on III–V and II–VI semiconductors", "design": {"semiconductor": "ZnTe", "face": "(001)", "contact": "LaPt5"}, "name": "LaPt₅ on ZnTe(001)", "semiconductor": "ZnTe", "semiconductor_face": "(001)", "contact": "LaPt5", "contact_structure": "relaxed from COD 1523073", "contact_space_group": "P6/mmm", "spin": "none, so any magnetic order is left out", "terminating_element": null, "segregated_element": null, "method": "Periodic cells of alternating semiconductor and contact, each with two interfaces and its own orientation of the contact, which takes the strain. The learned potential PET-MAD chose each cell's endings and arrangement. Our DFT code then relaxed all but the semiconductor's middle in r²SCAN (PAW, 480 eV). A barrier joins r²SCAN's Fermi level to the bulk's HSE06 band edges through the electrostatic potential in that middle, with spin–orbit coupling in the valence edge. It and the interface energy are means of the cell's two interfaces. The interface energy is against the bulk semiconductor and the strained contact, whose strain energy is the learned potential's, at the chemical potentials given, which are in the middle of any range that is left free, and against the pure element for any added atoms. That with no reservoir has each cell at the potentials that favour it least, of those that the two crystals allow. A relaxation has settled once its forces are under 0.12 eV/Å and the next step promises under 0.03 eV, or once they are under 0.35 eV/Å and two steps have gained under 0.03 eV.", "check_against_measurements": {"summary": "This method failed its comparison with measurements on such contacts. Against 47 published barriers of cleanly laid contacts on III–V crystals, nearly all pure metals and two on an antimony-covered face, it was 0.30 eV off (root mean square), and 0.19 eV too low on average. The difference between two contacts on one crystal was 0.22 eV off, which is worse than the 0.17 eV of predicting none, though the difference between two semiconductors under one metal did beat that. These compounds, the ordered alloys and interface energies are unchecked. So these values are this method's, and aren't known to be a real contact's.", "properties": {}}, "notes": ["every interface is clean and at 0 K; the search lets the outer 3 to 4 Å of each crystal mix, which for a reactive metal can take up most or all of the contact, as that may be only 11 Å thick", "the search is short and can miss the lowest arrangement, and the barriers have no image lowering or band bending", "the k-mesh is shifted to leave out the zone's centre, so states at a band's very edge aren't sampled; a negative barrier means that the Fermi level lies in the band, and its size is rough", "VASP supplied the band edges' small steps from the k-mesh to the true extrema, and the spin–orbit shift", "the comparison with measurements above has no II–VI crystal; in a separate one, electron barriers on ZnS, ZnTe and CdTe were nearly 0.4 eV too low"], "caution": "Some of these results are doubtful; see the notes after them.", "electron_barrier_eV": 1.36, "hole_barrier_eV": 0.6, "hse06_band_gap_eV": 1.96, "interface_energy_J_per_m2": 0.46, "interface_energy_with_no_reservoir_J_per_m2": 1.06, "values_are": "means over the cells", "cells_without_a_result": 0, "barrier_standard_error_eV": 0.22, "barrier_standard_error_is": "from the difference between a cell's two interfaces", "chemical_potentials_against_the_elements_eV": {"Zn": -0.57, "Te": -0.57, "La": -2.51, "Pt": -0.5}, "cells": [{"contact_face": "(11-21)", "contact_strains_percent": [2.9, -6.4], "area_angstrom2": 93.5, "formula": "La13Pt52Te40Zn39", "electron_barrier_eV": 1.36, "hole_barrier_eV": 0.6, "interface_energy_J_per_m2": 0.46, "rough_electron_barriers_at_the_semiconductors_upper_and_lower_faces_from_the_field_in_its_middle_eV": [1.57, 1.14], "k_mesh": [4, 4, 1], "largest_force_eV_per_angstrom": 0.066, "relaxation_settled": true, "thickest_mixed_layer_angstrom": 1.7, "contact_atoms": 65, "contact_atoms_over_3.6_angstrom_from_the_semiconductors": 32, "structure_from_the_learned_potential": {"lattice_angstrom": [[4.324, 8.647, 0.0], [-8.647, 4.324, 0.0], [1.818, -5.488, 37.641]], "species": ["La", "La", "Pt", "Pt", "Pt", "Pt", "Pt", "Pt", "Pt", "Pt", "Pt", "Pt", "La", "La", "Zn", "Pt", "Pt", "Pt", "Zn", "Zn", "Pt", "Zn", "Pt", "Te", "Te", "Te", "Te", "Te", "Zn", "Zn", "Zn", "Zn", "Zn", "Te", "Te", "Te", "Te", "Te", "Zn", "Zn", "Zn", "Zn", "Zn", "Te", "Te", "Te", "Te", "Te", "Zn", "Zn", "Zn", "Zn", "Zn", "Te", "Te", "Te", "Te", "Te", "Zn", "Zn", "Zn", "Zn", "Zn", "Te", "Te", "Te", "Te", "Te", "Zn", "Zn", "Zn", "Zn", "Zn", "Te", "Te", "Te", "Te", "Te", "Zn", "Zn", "Zn", "Zn", "Zn", "Te", "Te", "Te", "Te", "Te", "Zn", "Zn", "Zn", "Te", "Zn", "Te", "Te", "La", "Te", "Te", "Pt", "Pt", "Zn", "Pt", "Pt", "La", "La", "Pt", "Pt", "Pt", "Pt", "Pt", "Pt", "Pt", "Pt", "Pt", "Pt", "La", "Pt", "La", "Pt", "Pt", "La", "La", "Pt", "Pt", "Pt", "Pt", "Pt", "Pt", "Pt", "Pt", "Pt", "Pt", "La", "La", "Pt", "Pt", "Pt", "Pt", "Pt", "Pt", "Pt", "Pt", "Pt", "Pt"], "cartesian_positions_angstrom": [[-1.63, 2.035, -14.834], [-3.771, 8.513, -14.851], [1.185, 7.806, -14.673], [-0.23, 4.947, -14.598], [-2.752, 5.371, -14.675], [-0.592, 9.632, -14.679], [-5.281, 5.655, -14.475], [-4.907, 11.643, -14.604], [-2.356, 11.461, -14.485], [-6.939, 7.599, -14.445], [-7.776, 5.124, -13.665], [-1.16, 7.191, -13.445], [1.726, 5.798, -12.569], [-4.609, 3.613, -12.468], [0.521, 9.061, -12.442], [-1.652, 4.705, -12.331], [-1.994, 9.576, -12.366], [3.014, 8.551, -12.366], [0.107, 2.795, -12.269], [-3.572, 11.478, -12.159], [-6.002, 6.633, -12.001], [-3.356, 6.764, -12.014], [-2.167, 2.183, -11.242], [-6.517, 4.591, -10.093], [-6.393, 8.432, -9.957], [-2.284, 8.523, -10.011], [2.126, 8.522, -9.858], [-2.171, 4.374, -9.789], [-0.163, 8.624, -8.453], [-4.484, 4.366, -8.413], [0.1, 4.254, -8.405], [-8.604, 4.374, -8.429], [-4.324, 8.685, -8.375], [-0.02, 10.811, -6.93], [-4.322, 6.505, -6.86], [-4.316, 10.854, -6.896], [-0.001, 2.146, -6.849], [0.009, 6.462, -6.908], [2.162, 6.486, -5.35], [-2.162, 2.162, -5.35], [-2.162, 6.486, -5.35], [-2.162, 10.809, -5.35], [-6.486, 6.486, -5.35], [2.162, 8.647, -3.822], [-2.162, 4.324, -3.822], [-2.162, 8.647, -3.822], [-6.486, 4.324, -3.822], [-6.486, 8.647, -3.822], [-4.324, 8.647, -2.293], [0.0, 0.0, -2.293], [0.0, 4.324, -2.293], [0.0, 8.647, -2.293], [-4.324, 4.324, -2.293], [-4.324, 10.809, -0.764], [0.0, 2.162, -0.764], [0.0, 6.486, -0.764], [0.0, 10.809, -0.764], [-4.324, 6.486, -0.764], [-2.162, 6.486, 0.764], [-2.162, 10.809, 0.764], [-6.486, 6.486, 0.764], [2.162, 6.486, 0.764], [-2.162, 2.162, 0.764], [-2.162, 8.647, 2.293], [-6.486, 4.324, 2.293], [-6.486, 8.647, 2.293], [2.162, 8.647, 2.293], [-2.162, 4.324, 2.293], [0.0, 4.324, 3.822], [0.0, 8.647, 3.822], [-4.324, 4.324, 3.822], [-4.324, 8.647, 3.822], [-8.647, 4.324, 3.822], [0.0, 6.486, 5.35], [0.0, 10.809, 5.35], [-4.324, 6.486, 5.35], [-4.324, 10.809, 5.35], [0.0, 2.162, 5.35], [-6.492, 6.418, 6.924], [2.168, 6.476, 6.941], [-2.151, 2.255, 6.916], [-2.163, 6.289, 6.826], [-2.169, 11.05, 6.815], [-2.132, 8.679, 8.063], [-1.995, 4.309, 8.509], [-6.706, 4.344, 8.521], [2.043, 4.308, 8.507], [2.291, 8.669, 8.493], [-4.244, 8.178, 9.317], [-4.346, 4.304, 9.548], [-0.093, 8.718, 9.591], [-0.058, 6.442, 10.962], [2.13, 8.104, 11.17], [-0.118, 10.805, 11.237], [-4.453, 6.45, 11.28], [-6.339, 8.952, 11.984], [-0.643, 2.096, 12.055], [-3.766, 10.67, 12.805], [3.329, 8.434, 13.322], [-2.906, 1.797, 13.435], [-1.746, 4.627, 13.533], [-1.315, 10.856, 13.581], [-3.373, 6.541, 13.612], [-0.578, 7.883, 13.71], [-6.578, 5.2, 13.826], [0.535, 3.602, 13.827], [2.908, 6.002, 14.62], [-3.774, 3.966, 14.908], [0.422, 5.665, 15.579], [1.708, 8.191, 15.664], [0.028, 10.137, 15.861], [-2.141, 5.926, 15.862], [-4.387, 12.449, 15.925], [-6.502, 8.077, 15.92], [-4.712, 6.231, 15.93], [-3.401, 9.125, 16.021], [-6.183, 3.242, 15.998], [-1.21, 2.56, 16.101], [-7.0, 5.569, 17.109], [-0.51, 7.713, 17.055], [-4.289, 4.234, 18.229], [2.139, 6.371, 18.186], [-0.644, 0.628, 18.343], [-2.764, 7.146, 18.333], [0.767, 3.428, 18.323], [-1.411, 9.902, 18.285], [-1.028, 5.258, 18.196], [-3.183, 11.77, 18.331], [1.135, 9.564, 18.233], [-5.334, 7.464, 18.27], [-1.543, 2.839, 19.471], [-3.734, 9.344, 19.445], [-7.454, 5.768, 20.654], [-0.963, 7.97, 20.685], [-3.917, 2.27, 20.511], [-6.045, 8.755, 20.592], [-2.475, 5.061, 20.577], [-4.677, 11.548, 20.579], [-4.232, 6.915, 20.659], [2.164, 9.051, 20.664], [-2.12, 11.104, 20.764], [0.07, 4.795, 20.615], [-4.757, 4.408, 21.791], [1.72, 6.628, 21.859]]}, "structure_relaxed_in_r2scan": {"lattice_angstrom": [[4.324, 8.647, 0.0], [-8.647, 4.324, 0.0], [1.873, -5.488, 37.657]], "species": ["La", "La", "Pt", "Pt", "Pt", "Pt", "Pt", "Pt", "Pt", "Pt", "Pt", "Pt", "La", "La", "Zn", "Pt", "Pt", "Pt", "Zn", "Zn", "Pt", "Zn", "Pt", "Te", "Te", "Te", "Te", "Te", "Zn", "Zn", "Zn", "Zn", "Zn", "Te", "Te", "Te", "Te", "Te", "Zn", "Zn", "Zn", "Zn", "Zn", "Te", "Te", "Te", "Te", "Te", "Zn", "Zn", "Zn", "Zn", "Zn", "Te", "Te", "Te", "Te", "Te", "Zn", "Zn", "Zn", "Zn", "Zn", "Te", "Te", "Te", "Te", "Te", "Zn", "Zn", "Zn", "Zn", "Zn", "Te", "Te", "Te", "Te", "Te", "Zn", "Zn", "Zn", "Zn", "Zn", "Te", "Te", "Te", "Te", "Te", "Zn", "Zn", "Zn", "Te", "Zn", "Te", "Te", "La", "Te", "Te", "Pt", "Pt", "Zn", "Pt", "Pt", "La", "La", "Pt", "Pt", "Pt", "Pt", "Pt", "Pt", "Pt", "Pt", "Pt", "Pt", "La", "Pt", "La", "Pt", "Pt", "La", "La", "Pt", "Pt", "Pt", "Pt", "Pt", "Pt", "Pt", "Pt", "Pt", "Pt", "La", "La", "Pt", "Pt", "Pt", "Pt", "Pt", "Pt", "Pt", "Pt", "Pt", "Pt"], "cartesian_positions_angstrom": [[-1.644, 2.024, -14.807], [-3.779, 8.475, -14.857], [1.173, 7.802, -14.694], [-0.216, 4.924, -14.574], [-2.736, 5.396, -14.724], [-0.593, 9.634, -14.659], [-5.276, 5.614, -14.49], [-4.912, 11.608, -14.58], [-2.374, 11.457, -14.482], [-6.918, 7.571, -14.53], [-7.776, 5.131, -13.653], [-1.149, 7.176, -13.451], [1.767, 5.779, -12.593], [-4.6, 3.611, -12.462], [0.551, 9.04, -12.451], [-1.657, 4.714, -12.338], [-1.957, 9.551, -12.328], [3.042, 8.518, -12.329], [0.132, 2.827, -12.278], [-3.54, 11.464, -12.134], [-5.951, 6.742, -12.082], [-3.335, 6.776, -11.986], [-2.16, 2.173, -11.268], [-6.544, 4.607, -10.117], [-6.392, 8.466, -9.957], [-2.291, 8.527, -9.968], [2.124, 8.54, -9.849], [-2.182, 4.348, -9.785], [-0.163, 8.626, -8.43], [-4.514, 4.351, -8.43], [0.112, 4.266, -8.416], [-8.604, 4.373, -8.419], [-4.334, 8.696, -8.36], [-0.023, 10.812, -6.922], [-4.325, 6.495, -6.868], [-4.32, 10.855, -6.882], [-0.001, 2.155, -6.853], [0.009, 6.462, -6.901], [2.162, 6.486, -5.35], [-2.162, 2.162, -5.35], [-2.162, 6.486, -5.35], [-2.162, 10.809, -5.35], [-6.486, 6.486, -5.35], [2.162, 8.647, -3.822], [-2.162, 4.324, -3.822], [-2.162, 8.647, -3.822], [-6.486, 4.324, -3.822], [-6.486, 8.647, -3.822], [-4.324, 8.647, -2.293], [0.0, 0.0, -2.293], [0.0, 4.324, -2.293], [0.0, 8.647, -2.293], [-4.324, 4.324, -2.293], [-4.324, 10.809, -0.764], [0.0, 2.162, -0.764], [0.0, 6.486, -0.764], [0.0, 10.809, -0.764], [-4.324, 6.486, -0.764], [-2.162, 6.486, 0.764], [-2.162, 10.809, 0.764], [-6.486, 6.486, 0.764], [2.162, 6.486, 0.764], [-2.162, 2.162, 0.764], [-2.162, 8.647, 2.293], [-6.486, 4.324, 2.293], [-6.486, 8.647, 2.293], [2.162, 8.647, 2.293], [-2.162, 4.324, 2.293], [0.0, 4.324, 3.822], [0.0, 8.647, 3.822], [-4.324, 4.324, 3.822], [-4.324, 8.647, 3.822], [-8.647, 4.324, 3.822], [0.0, 6.486, 5.35], [0.0, 10.809, 5.35], [-4.324, 6.486, 5.35], [-4.324, 10.809, 5.35], [0.0, 2.162, 5.35], [-6.486, 6.404, 6.909], [2.169, 6.537, 6.957], [-2.159, 2.226, 6.925], [-2.162, 6.271, 6.816], [-2.168, 11.08, 6.801], [-2.162, 8.684, 8.004], [-1.984, 4.3, 8.491], [-6.706, 4.348, 8.52], [2.025, 4.323, 8.45], [2.317, 8.71, 8.547], [-4.258, 8.151, 9.252], [-4.33, 4.309, 9.513], [-0.116, 8.732, 9.486], [-0.086, 6.538, 10.962], [1.829, 8.464, 11.41], [-0.228, 10.802, 11.189], [-4.478, 6.45, 11.25], [-6.354, 9.004, 11.813], [-0.563, 2.222, 12.167], [-3.845, 10.73, 12.828], [3.334, 8.526, 13.45], [-3.014, 1.697, 13.373], [-1.772, 4.537, 13.485], [-1.367, 10.848, 13.57], [-3.389, 6.44, 13.579], [-0.507, 7.731, 13.848], [-6.556, 5.238, 13.868], [0.651, 3.836, 13.834], [2.795, 5.966, 14.585], [-3.763, 3.91, 14.897], [0.441, 5.628, 15.811], [1.739, 8.226, 15.769], [-0.004, 10.123, 15.876], [-2.142, 5.895, 15.869], [-4.372, 12.409, 15.945], [-6.462, 8.048, 15.977], [-4.683, 6.19, 15.952], [-3.419, 9.114, 16.105], [-6.189, 3.232, 15.989], [-1.187, 2.532, 16.105], [-6.962, 5.538, 17.141], [-0.544, 7.728, 17.091], [-4.264, 4.209, 18.262], [2.151, 6.358, 18.304], [-0.612, 0.623, 18.36], [-2.749, 7.091, 18.375], [0.79, 3.387, 18.348], [-1.38, 9.919, 18.319], [-0.99, 5.229, 18.202], [-3.189, 11.736, 18.325], [1.165, 9.553, 18.217], [-5.308, 7.439, 18.312], [-1.52, 2.809, 19.488], [-3.71, 9.316, 19.463], [-7.421, 5.735, 20.665], [-0.945, 7.972, 20.708], [-3.883, 2.256, 20.536], [-6.006, 8.687, 20.653], [-2.413, 5.037, 20.612], [-4.644, 11.533, 20.602], [-4.158, 6.89, 20.693], [2.16, 9.007, 20.652], [-2.1, 11.085, 20.77], [0.117, 4.752, 20.632], [-4.73, 4.412, 21.791], [1.748, 6.596, 21.869]]}}], "notes_on_the_results": {"notes": ["in its cell the two crystals have mixed, so the interface isn't abrupt: the barrier there is that of the mixed layer found, and not of the contact's own crystal and face, and the interface energy includes the heat of that reaction, as far as this thin cell and short search let it go", "the search could add or remove atoms at the chemical potentials given, as if from a reservoir, and the interface energy includes what that gained; had the two crystals been their only source, with pure elements left over, the same cells would give 1.06 J/m², or less if those elements reacted in turn", "the calculated gap is 0.2 to 0.4 eV narrower than the measured one"]}, "run_times": ["structure search with the learned potential PET-MAD (144 atoms): 767 s on 16 vCPUs (AMD EPYC).", "r²SCAN relaxation in our DFT code (144 atoms): 343 s on 16 vCPUs (Intel Xeon).", "r²SCAN single point in our DFT code (144 atoms): 792 s on 60 vCPUs (Intel Xeon)."]}